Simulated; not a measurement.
{"formula": "Hf3Rh2In3", "space_group": "P-62m", "property": "phonon-limited electrical resistivity", "method": {"name": "Harmonic phonons and their coupling to the electrons by linear response in r²SCAN, without spin–orbit coupling, and then the Boltzmann equation, whose result our own script scales to the converged plasma energy", "program": "dft", "known_error": "In our tests it gave 0.35 to 1.6 times the measured resistivities of 37 compounds, and typically 0.85 times."}, "notes": ["The mesh of phonons stands for a supercell 13 Å wide. The electrons' smearing of 0.4 eV, with which the phonons were calculated, can hide a weak charge-density wave. For the sums over the Fermi surface, the phonons and their coupling were interpolated onto a much denser mesh.", "The resistivity that is given without an axis is the inverse of the conductivity's mean over directions, the mean free path is a mean too, and the plasma energy a root mean square.", "In our tests on 20 superconductors, λ in r²SCAN was typically 1.5 times the value inferred from experiment."], "values": {"resistivity_300K_microohm_cm": 28, "resistivity_by_axis_300K_microohm_cm": {"a": 53, "c": 14}, "resistivity_rise_300K_percent_per_K": 0.35, "resistivity_77K_microohm_cm": 5.3, "resistivity_of_8nm_wire_along_best_of_three_axes_300K_microohm_cm": 20, "current_weighted_mean_free_path_300K_nm": 7.6, "drude_lifetime_300K_fs": 13, "electronic_thermal_conductivity_by_wiedemann_franz_300K_W_per_m_K": 26, "plasma_energy_eV": 3.7, "plasma_energy_by_axis_eV": {"a": 2.5, "c": 5.2}, "root_mean_square_fermi_speed_1e6_m_per_s": 0.5, "states_of_both_spins_at_fermi_level_per_eV_per_atom": 0.41, "electron_phonon_coupling_lambda": 0.32, "transport_electron_phonon_coupling": 0.35, "phonon_energy_below_which_half_of_the_transport_coupling_lies_meV": 12, "phonon_energy_below_which_half_of_the_resistivity_at_77K_lies_meV": 12}, "structure": {"cell": {"a": 7.42, "c": 3.287}, "sites": [["Hf", "3f", 0.4227, 0, 0], ["Rh", "2d", "1/3", "2/3", 0.5], ["In", "3g", 0.7675, 0, 0.5]], "relaxed_in": "r²SCAN", "starting_structure": "a calculated one, made by putting other elements into a structure from the Materials Project or the Crystallography Open Database and relaxing it with the learned potential PET-OMat"}, "ground_state": {"method": "r²SCAN", "program": "dft", "energy_above_hull_meV_per_atom": 0, "magnetic_order": "none"}, "notes_on_the_results": {"notes": ["In μΩ cm, the resistivity is 1207 times the transport coupling, λ_tr, over the square of the plasma energy in eV, times 0.98 for how fully 300 K excites the phonons, and times 0.92 for the rest: the current favours the states that scatter least, and the bands change within kT of the Fermi level. The rise with temperature and the value at 77 K are by Ziman's formula, which at 77 K lay 10 to 80% above the full Boltzmann equation in our tests.", "The wire is a square one along c, the best of three directions at right angles, whose walls scatter every electron diffusely. Wires in other directions may differ: in our two tests on cubic metals, they gave up to 7% more in NiAl, and about twice as much in ReO₃.", "The mean free path isn't scaled to the converged plasma energy, and its convergence with the mesh for the Fermi surface wasn't checked. With an eighth of the points on the mesh for the Fermi surface, the resistivity comes out 4% higher, and changes by up to 7% along single directions, and the wire's differs by 5%. That is usually mostly the coarser mesh's own error, and no error bar. The full mesh's density of states is within 3% of the converged one. The phonons' own mesh wasn't refined."]}, "run_times": {"this_property": ["r²SCAN single point, 2 runs (8 atoms): 12 s (63 k-points) and 40 s (735 k-points) on 4 vCPUs (Intel Xeon).", "r²SCAN relaxation (8 atoms, 275 k-points, 5 steps): 24 s on 4 vCPUs (Intel Xeon).", "r²SCAN DFPT electron–phonon coupling with its ground state, Boltzmann resistivity and Eliashberg equations (8 atoms, 432 k-points, 16-point q-mesh, 5,488-point fine k- and q-mesh): 14 min on 60 vCPUs (Intel Xeon).", "Together these used 14 vCPU-hours."]}}